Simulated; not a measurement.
{"formula": "Ag2AlBO4", "space_group": "I-4", "property": "elastic stiffness", "method": {"name": "r²SCAN, from the stresses under strains of about 1% with the atoms relaxed, at 0 K", "program": "dft", "known_error": "In our tests of r²SCAN on semiconductors and insulators without moments, the bulk modulus was typically 6% from the measured one (167 crystals), and the shear modulus 4%, mostly too high (57)."}, "notes": ["The constants are the independent ones, in Voigt's notation, with x along a and y in the plane of a and b.", "The first three moduli are a polycrystal's, as Hill's means of Reuss's and Voigt's bounds, and they give the sound speeds and the Debye temperature. The hydrostatic bulk modulus is a single crystal's, in the limit of zero pressure. The minimum conductivity is Cahill's estimate of what vibrations alone would carry in the same solid fully disordered, at high temperature, and isn't the crystal's.", "An elastically stable crystal can still have unstable vibrations.", "The remaining notes are on the crystal's structure and ground state.", "r²SCAN puts Cu's and Ag's filled d levels too high, so such a compound's gap is typically 0.8 to 1.5 eV too narrow, and can close."], "values": {"bulk_modulus_GPa": 159, "shear_modulus_GPa": 46.4, "young_modulus_GPa": 127, "poisson_ratio": 0.37, "elastically_stable": true, "elastic_constants_GPa": {"C11": 239, "C12": 113, "C13": 137, "C33": 184, "C44": 53.4, "C66": 42.0, "C16": -4.0}, "density_g_per_cm3": 6.07, "hydrostatic_bulk_modulus_GPa": 158, "bulk_modulus_bounds_GPa": [158, 159], "shear_modulus_bounds_GPa": [44.6, 48.2], "universal_anisotropy_index": 0.42, "bulk_over_shear_modulus": 3.42, "young_moduli_along_x_y_z_GPa": [137, 137, 78.1], "linear_compressibilities_along_x_y_z_per_TPa": [1.73, 1.73, 2.86], "longitudinal_sound_speed_km_per_s": 6.03, "transverse_sound_speed_km_per_s": 2.77, "mean_sound_speed_km_per_s": 3.12, "debye_temperature_K": 419, "minimum_lattice_thermal_conductivity_W_per_m_K": 1.3}, "structure": {"cell": {"a": 4.837, "c": 7.427}, "sites": [["Ag", "2a", 0, 0, 0], ["Ag", "2c", 0, 0.5, 0.25], ["Al", "2b", 0, 0, 0.5], ["B", "2d", 0, 0.5, 0.75], ["O", "8g", 0.1141, 0.2762, 0.6354]], "relaxed_in": "r²SCAN", "starting_structure": "a calculated one from the Alexandria database"}, "ground_state": {"method": "r²SCAN", "program": "dft", "energy_above_hull_meV_per_atom": 71, "magnetic_order": "none"}, "run_times": {"this_property": ["r²SCAN relaxation in a fixed cell for the elastic constants, 5 runs (8 atoms, 6×6×6 k-mesh): from 8 s (1 step) to 61 s (5 steps) on 4 vCPUs, summing to 2.2 min."]}}